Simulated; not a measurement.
{"formula": "TlCrOsO6", "space_group": "P312", "property": "magnetocrystalline anisotropy and orbital moments", "method": {"name": "r²SCAN with spin–orbit coupling, by second variation with a local stand-in for r²SCAN's exchange–correlation kernel in the spins' response", "program": "dft", "known_error": "On 20 ferromagnetic metals in our tests, given their measured structures and orders, it had the measured easy direction for 15 and the anisotropy constant within a factor of two for 10, but another order can reverse its sign."}, "notes": ["These values belong to the calculated collinear order, which may well not be the real one, and another order would have others.", "The finest k-mesh has 1,568 points, with 123 empty bands and a smearing of 0.1 eV.", "The remaining notes are on the crystal's structure and ground state.", "A non-collinear magnetic order, of which none was calculated, may be lower.", "Without a U, r²SCAN can turn an insulating oxide or halide with moments into a metal.", "The magnetic orders were compared without spin–orbit coupling, which is strong on Os, and can change which is lowest.", "r²SCAN can give a metal moments that are too large, or that the real one lacks, and can choose the wrong order."], "caution": "The crystal's structure or ground state is in some doubt; see the notes after the results.", "structure": {"cell": {"a": 5.109, "c": 4.747}, "sites": [["Tl", "1a", 0, 0, 0], ["Cr", "1d", "1/3", "2/3", 0.5], ["Os", "1f", "2/3", "1/3", 0.5], ["O", "6l", 0.3723, 0.0028, 0.7212]], "relaxed_in": "r²SCAN", "starting_structure": "a calculated one from the Alexandria database"}, "values": {"anisotropy_constant_MJ_per_m3": null}, "ground_state": {"method": "r²SCAN", "program": "dft", "energy_above_hull_meV_per_atom": 94, "magnetic_order": "antiferromagnetic"}, "notes_on_the_results": {"notes": ["None of the figures below is given as a value, since it is an oxide or a halide that comes out as a metal, which is often false and then spoils the anisotropy.", "Spin–orbit coupling is added to the collinear state by second variation. In r²SCAN the spin moments within atomic spheres are Cr ±2.12; Os ±0.79; O ±0.08 and 0.00 μB. The magnetic atoms are taken to be those of Cr and Os.", "The easiest direction comes out as [0 0.53 1]. Spins along [210] cost 3.18 meV per magnetic atom more, and along [0 1 −0.61], the hardest, 4.26. The barrier between the first two is K = 9.51 MJ/m³, to within about 0.13 from the k-points and their smearing. The order has less symmetry than the crystal, and this is for the domain whose spins are reversed by the shortest step along [110] and kept by that along b.", "Orbital moments within atomic spheres, in second variation, with the spins along [0 0.53 1] and then along [210], and positive where parallel to the atom's spin: Cr −0.046 and −0.055; Os −0.150 and −0.149; O −0.001 and 0.003 μB.", "In the calculated order, spins are opposed in 2/3 of the Cr–Os pairs at 2.95 Å. The real crystal's pattern can be another.", "The remaining notes are on the crystal's structure and ground state.", "In its magnetic order, a distortion strains the crystal by up to 0.5% and shifts atoms by up to 0.01 Å, which is averaged out in the structure that is given."]}, "run_times": {"this_property": ["r²SCAN single point with force-theorem magnetic anisotropy, 2 runs (18 atoms, 196 k-points, spin-polarised): 3.8 min and 12 min (1,568-point k-mesh for the non-self-consistent bands) on 16 vCPUs (Intel Xeon).", "pymatgen, Ewald sums of magnetic dipoles: 1 s on 4 vCPUs (AMD EPYC).", "Together these used 4.3 vCPU-hours."]}}